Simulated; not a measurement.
{"formula": "Sb2S3", "space_group": "Pnma", "property": "a dopant's or impurity's charge states, levels and formation energy", "of": {"defect": "Li on Sb's site", "site": ["Sb", "4c", 0.029, 0.25, 0.1735]}, "series": ["Guests on Sb's site in Sb2S3 (Pnma)", "Li on Sb's site in different crystals"], "results": {"r²SCAN+rVV10": {"method": {"name": "r²SCAN+rVV10 supercell at one k-point, searched from several starting structures in PBEsol, corrected for its size, and set against HSE06's band edges, with the energies of the states that are stable or nearly so from a larger supercell of 120 atoms at four k-points", "program": "VASP 6.6.1 for the supercells and the alignment of the band edges, and our DFT code for the host's permittivities, gap in HSE06 and competing phases, with our own scripts for the search, the relaxations and the size correction", "known_error": "As it's run here, against 16 measured levels of s and p elements on a site (12 in Si or Ge), this method was 0.09 eV off on average, or 7% of the gap (34% at worst), where guessing mid-gap is 31% off. That passed our mark. It gave no value for 2 more. The tests of the method as it's run here weren't blind: the calculation, and our rules for which values count, were refined after results on those cases had been seen, though nothing was fitted to them. Formation energies were checked only for 8 interstitial 3d metals in Si, and were 0.43 eV (16%) from measured ones on average, and mostly too low.", "formation_energies": "They are VASP's, all shifted by under 0.01 eV, which is our DFT code's difference from it on single points at a charge of −2, each with its own elements. That is because VASP's PAW files here are lighter."}, "values": {"host_band_gap_in_HSE06_eV": 1.83, "stable_charges": [0, -2], "further_charges_may_be_stable": true, "transition_levels": [{"charges": "0/-2", "above_valence_band_eV": 0.52, "below_conduction_band_eV": 1.31}], "formation_energy_with_fermi_level_at_valence_band_top_eV": {"0": 0.86, "-2": 1.89}, "formation_energy_with_fermi_level_in_mid_gap_eV": 0.07, "growth_for_these_energies": {"favours_the_defect": "most", "chemical_potentials_from_elements_at_0_K_eV": {"Li": -2.38, "Sb": -0.8}, "in_equilibrium_with": ["elemental S", "solid LiSbS₂ from our own calculations"]}}, "bader_charges": {"method": "Bader's partition of r²SCAN+rVV10's density in our DFT code, on VASP's structures and spins, in units of e. They are usually much smaller than formal charges.", "by_the_cell's_charge": {"0": {"guest": 0.91, "atom_that_it_replaces": 1.28, "nearest_neighbours": [{"element": "S", "count": 5, "mean_charge": -0.77, "in_the_perfect_crystal": -0.86}]}, "−2": {"guest": 0.9, "atom_that_it_replaces": 1.28, "nearest_neighbours": [{"element": "S", "count": 4, "mean_charge": -0.97, "in_the_perfect_crystal": -0.85}]}}}, "second_code": {"method": "Our DFT code repeated the stable states in r²SCAN+rVV10 as single points on VASP's structures and spins, with its own PAW files and its own energies of the elements. It then searched each for a lower electronic state, with the spin free and the atoms held. The structures, the band edges, any change in a larger supercell and any hydrogen-like estimate are taken from the first calculation, so those aren't checked.", "levels_above_valence_band": {"(0/−2)": {"VASP_eV": 0.52, "dft_eV": 0.51, "difference_as_percent_of_the_gap": -0.4}}, "formation_energy_from_the_elements_in_mid_gap": {"VASP_eV": -1.51, "dft_eV": -1.51, "difference_as_percent": 0.0}, "search_by_charge": {"0": "It found no state more than 0.05 eV lower.", "−2": "It found no state more than 0.05 eV lower."}}}, "HSE06": {"method": {"name": "HSE06 supercell at one k-point, with the atoms relaxed from where r²SCAN+rVV10 left them after a search in PBEsol, and corrected for its size, with r²SCAN+rVV10's changes of energy in a larger supercell of 120 atoms at four k-points", "program": "Our DFT code, after the semilocal runs in VASP 6.6.1, with our own scripts for the search, the relaxations and the size correction", "known_error": "As it's run here, against 18 measured levels of s and p elements on a site (13 in Si or Ge), this method was 0.08 eV off on average, or 9% of the gap (36% at worst), and mostly too high, where guessing mid-gap is 32% off. That passed our mark. The tests of the method as it's run here weren't blind: the calculation, and our rules for which values count, were refined after results on those cases had been seen, though nothing was fitted to them."}, "values": {"host_band_gap_eV": 1.84, "stable_charges": [0, -2], "further_charges_may_be_stable": true, "transition_levels": [{"charges": "0/-2", "above_valence_band_eV": 0.56, "below_conduction_band_eV": 1.27}]}}, "DD-RSH-CAM": {"method": {"name": "DD-RSH-CAM supercell at one k-point, with the atoms relaxed from where r²SCAN+rVV10 left them after a search in PBEsol, and corrected for its size, with r²SCAN+rVV10's changes of energy in a larger supercell of 120 atoms at four k-points", "program": "Our DFT code, after the semilocal runs in VASP 6.6.1, with our own scripts for the search, the relaxations and the size correction", "known_error": "As it's run here, against 16 measured levels of s and p elements on a site (13 in Si or Ge), this method was 0.10 eV off on average, or 10% of the gap (42% at worst), and mostly too high, where guessing mid-gap is 31% off. That passed our mark. It gave no value for 2 more. The tests of the method as it's run here weren't blind: the calculation, and our rules for which values count, were refined after results on those cases had been seen, though nothing was fitted to them."}, "values": {"host_band_gap_eV": 1.81, "stable_charges": [0, -2], "further_charges_may_be_stable": true, "transition_levels": [{"charges": "0/-2", "above_valence_band_eV": 0.55, "below_conduction_band_eV": 1.26}]}}}, "agreement": "The functionals r²SCAN+rVV10, HSE06 and DD-RSH-CAM agree that this defect can turn negative (an acceptor level), and that it is stable at a charge of 0 and −2. A level counts here however deep it is, and needn't dope the crystal. Further charges may be stable in each. The one level that can be compared is (0/−2): r²SCAN+rVV10, HSE06 and DD-RSH-CAM put it 28%, 30% and 30% of the way up their gaps, and differ by 2% of the gap. These results aren't independent: the hybrids start from r²SCAN+rVV10's structures and spins, or from each other's, and try no other charge, and r²SCAN+rVV10 takes HSE06's band edges.", "formation_energy_from_the_elements_in_mid_gap": {"about": "The guest comes from its element at 0 K, and any atom that it replaces returns to its own, so no compound limits their chemical potentials. The Fermi level is in the middle of HSE06's gap, and each method has its own lowest charge there. The elements have r²SCAN's structures and magnetic orders in each method, but for weak moments and moves worth under 0.05 eV, and any change that r²SCAN found in a larger supercell is added in each. Unless it's noted otherwise, the r²SCAN and rev-vdW-DF2 values are VASP's, shifted by our DFT code's difference from it on single points in r²SCAN. The HSE06 value comes from the same code and supercells as its levels, with no dispersion forces. The rev-vdW-DF2 value comes from single points in VASP on r²SCAN's structures and spins, at each charge within 0.5 eV of the lowest in r²SCAN. HSE06's and rev-vdW-DF2's formation energies haven't been checked against measurements.", "r²SCAN+rVV10": {"program": "VASP, shifted towards our DFT code", "charge": -2, "energy_eV": -1.51}, "HSE06": {"program": "our DFT code", "charge": -2, "energy_eV": -1.56, "by_charge_with_fermi_level_at_valence_band_top_eV": {"0": -0.84, "−2": 0.28}}, "rev-vdW-DF2": {"program": "VASP, shifted towards our DFT code", "charge": -2, "energy_eV": -1.37}, "agreement": {"on_the_sign": "they agree", "spread_eV": 0.19, "spread_as_percent_of_the_mean_size": 13}}, "explaining_quantities": {"about": "These are for the first supercell, and the charges that came out stable, except those whose energy is only an estimate. Each functional relaxes from the last one's structure, and stops once it's predicted to gain under 8 meV more (16 in r²SCAN, after its first step), so distances may be a few hundredths of an Å off its own minimum, or still the last one's. One k-point can split bonds that should be equal, by as much as 6% for a soft centre in a narrow gap, and so a splitting of that size doesn't show a real distortion. A guest's move off its site may be false too. Orbitals are Kohn–Sham ones at the supercell's one k-point, which misses the band edges, and count from that functional's own valence-band top with no correction for the cell's charge, so they aren't transition levels. The nearest atoms needn't all be bonded.", "host_band_edges_on_r²SCAN+rVV10's_structure_with_the_mean_potentials_aligned": {"r²SCAN+rVV10": {"valence_band_top_eV": 0.0, "conduction_band_bottom_eV": 1.45}, "HSE06": {"valence_band_top_eV": -0.23, "conduction_band_bottom_eV": 1.6}}, "host_static_permittivity_in_r²SCAN_principal_values": [11.1, 76.5, 126.2], "r²SCAN+rVV10": {"moments_and_shares": "within VASP's atomic spheres", "nearest_atoms_of_the_replaced_atom_Å": {"S": [2.53, 2.54, 2.55, 3.11, 3.13, 3.16]}, "by_charge": {"0": {"nearest_atoms_Å": {"S": [2.45, 2.49, 2.62, 2.82, 2.86, 3.41]}, "guest_off_its_site_Å": 0.38, "largest_move_of_a_host_atom_Å": 0.84, "the_cell's_moment_μB": 0, "highest_filled_orbital": {"eV": -0.1, "percent_on_the_guest": 0}, "lowest_empty_orbital": {"eV": 1.68, "percent_on_the_guest": 0}}, "-2": {"nearest_atoms_Å": {"S": [2.47, 2.47, 2.51, 2.81, 3.59, 3.6]}, "guest_off_its_site_Å": 0.54, "largest_move_of_a_host_atom_Å": 0.26, "the_cell's_moment_μB": 0, "highest_filled_orbital": {"eV": -0.03, "percent_on_the_guest": 0}, "lowest_empty_orbital": {"eV": 1.82, "percent_on_the_guest": 0}}}}, "HSE06": {"moments_and_shares": "Hirshfeld's and Voronoi's, in our DFT code", "nearest_atoms_of_the_replaced_atom_Å": {"S": [2.51, 2.53, 2.53, 3.12]}, "by_charge": {"0": {"nearest_atoms_Å": {"S": [2.45, 2.47, 2.61, 2.81, 2.88]}, "guest_off_its_site_Å": 0.38, "largest_move_of_a_host_atom_Å": 0.86, "the_cell's_moment_μB": 0, "highest_filled_orbital": {"eV": -0.16, "percent_on_the_guest": 0}, "lowest_empty_orbital": {"eV": 2.16, "percent_on_the_guest": 0}}, "-2": {"nearest_atoms_Å": {"S": [2.45, 2.46, 2.5, 2.84]}, "guest_off_its_site_Å": 0.55, "largest_move_of_a_host_atom_Å": 0.27, "the_cell's_moment_μB": 0, "highest_filled_orbital": {"eV": -0.07, "percent_on_the_guest": 0}, "lowest_empty_orbital": {"eV": 2.22, "percent_on_the_guest": 0}}}}, "DD-RSH-CAM": {"moments_and_shares": "Hirshfeld's and Voronoi's, in our DFT code", "nearest_atoms_of_the_replaced_atom_Å": {"S": [2.51, 2.53, 2.53, 3.12]}, "by_charge": {"0": {"nearest_atoms_Å": {"S": [2.45, 2.47, 2.61, 2.81, 2.88]}, "guest_off_its_site_Å": 0.38, "largest_move_of_a_host_atom_Å": 0.85, "the_cell's_moment_μB": 0, "highest_filled_orbital": {"eV": -0.17, "percent_on_the_guest": 0}, "lowest_empty_orbital": {"eV": 2.12, "percent_on_the_guest": 0}}, "-2": {"nearest_atoms_Å": {"S": [2.45, 2.46, 2.5, 2.83]}, "guest_off_its_site_Å": 0.55, "largest_move_of_a_host_atom_Å": 0.27, "the_cell's_moment_μB": 0, "highest_filled_orbital": {"eV": -0.08, "percent_on_the_guest": 0}, "lowest_empty_orbital": {"eV": 2.21, "percent_on_the_guest": 0}}}}}, "structure": {"host": {"relaxed_in": "r²SCAN+rVV10", "relaxed_by": "our DFT code", "cell": {"a": 11.467, "b": 3.841, "c": 11.223}, "sites": [["Sb", "4c", 0.029, 0.25, 0.1735], ["Sb", "4c", 0.3524, 0.25, 0.9652], ["S", "4c", 0.0497, 0.25, 0.6223], ["S", "4c", 0.2047, 0.25, 0.3092], ["S", "4c", 0.3759, 0.25, 0.561]], "starting_structure": "a calculated one from the Materials Project"}, "defect_in_r²SCAN+rVV10": {"supercell_vectors_Å": [[0.0, 0.0, -11.223], [0.0, -11.467, 0.0], [-11.522, 0.0, 0.0]], "the_16_nearest_atoms_from_the_guest_by_charge_Å": {"0": [["S", -1.93, 1.39, 0.58], ["S", 1.78, 1.21, 1.25], ["S", -0.97, 2.19, -1.08], ["S", 1.46, -0.83, -2.27], ["S", -0.33, -1.49, 2.43], ["S", -2.3, -0.77, -2.4], ["S", -0.35, -3.55, -0.28], ["Sb", 3.58, 0.12, 0.03], ["Sb", 1.59, -0.38, 3.57], ["Sb", 1.65, 1.35, -3.31], ["Sb", -4.11, 0.15, -0.27], ["Sb", -2.31, 1.53, -3.31], ["S", 3.53, 2.13, -1.62], ["Sb", -0.35, 3.89, 2.22], ["Sb", -2.18, -0.49, 3.95], ["Sb", -0.3, -1.9, -4.19]], "-2": [["S", -2.09, 0.84, 1.0], ["S", 2.11, 0.82, 1.0], ["S", 0.0, 1.61, -1.93], ["S", -0.01, -1.96, 2.0], ["S", -1.93, -1.27, -2.75], ["S", 1.93, -1.27, -2.76], ["Sb", -3.81, -0.26, -0.32], ["Sb", 3.83, -0.28, -0.31], ["Sb", 0.01, 3.39, 1.91], ["Sb", 1.91, -0.95, 3.35], ["Sb", -1.93, -0.96, 3.36], ["S", -0.01, -4.08, -0.64], ["Sb", -1.83, 1.04, -3.6], ["Sb", 1.84, 1.04, -3.6], ["S", 3.83, 1.68, -1.94], ["S", -3.84, 1.69, -1.95]]}}}, "notes": {"on all the methods": ["Charges from 0 to −2 were calculated, in a supercell of 60 atoms whose images lie 11.2 Å apart. There, at one mean-value k-point, away from Γ, VASP relaxed 46 defect structures with PBEsol, and then, with r²SCAN+rVV10, the best at each charge that the defect held. A relaxation stops, often at its first step in the second functional, once it is predicted to gain under 4 meV more in the first or 8 meV in the second (16 after its first step), and that gain is counted. One that runs out of steps may have up to 50 meV left. The size correction (after Kumagai and Oba) uses a static permittivity of 11 to 126 by axis. Of the structures in PBEsol, 16 began from random distortions on the reported site, at charges of 0 and −2, and six of these came to no usable end. Where PBEsol left other forms near the best there, the lowest few were relaxed in r²SCAN+rVV10 too. Last, four in PBEsol began from the best structure of a nearby charge. That stage found no clearly lower state that is counted. Since the first supercell's size can decide between close structures, one more of them, at a charge of 0, was relaxed in r²SCAN+rVV10 in a larger one too. No clearly lower state came of that. Each of two sites of Sb had its own search through the charges. The numbers here are for the site Sb1, on which the defect costs least in r²SCAN+rVV10, to within 0.05 eV, at a charge of 0.", "No run was made at a positive charge, since the search stops where PBEsol shows no level of the defect's own for more holes, so such a state isn't ruled out.", "The levels on the other site are only for information, and are from r²SCAN+rVV10's energies in the first supercell, counted from HSE06's valence-band top. On Sb2 it costs 0.02 eV more in mid-gap, and has (0/−2) unsettled at 0.49 eV. So a lower state on another site may have been missed.", "This Li has no valence electron left to give once the defect's charge is −2, so at 0 the further holes are on the host's atoms.", "Only the nearest neighbours are listed, so longer bonds may be left out.", "An element's sites are numbered in the order in which the structure lists them.", "Every value leaves out spin–orbit coupling, which in r²SCAN+rVV10 narrows the host's gap by 0.06 eV (4%).", "The host was relaxed with its symmetry kept. On a coarser k-mesh that both codes took, VASP's gap with the supercell's PAW files differs from our DFT code's in HSE06 by −0.042 eV (−2.3%), and in DD-RSH-CAM by −0.082 eV (−4.5%). The conduction-band bottom is set by our DFT code's gap, so depths below it from VASP's cells would change by as much against VASP's own.", "DD-RSH-CAM's share of exact exchange comes from the electronic permittivity in r²SCAN, and wasn't made self-consistent. Fitted to the screening in the random-phase approximation on r²SCAN's bands, its inverse range is 1.24 Å⁻¹.", "The search can still miss a lower structure. In 91 settled defects of a random sample, twelve further random starting structures at each charge that they held lowered the least energy at some Fermi level by over 0.1 eV in 11, in r²SCAN's first supercell. The median of those falls was 0.4 eV (17% of the gap), and the largest 1.9 eV. Counting unstable charges too, 27 of 424 states fell by over 0.1 eV. This record's values include no such further random structures.", "To scale any error here, 0.1 eV is 5.5% of this crystal's gap in HSE06. The tests and other runs of ours that the methods' notes cite mostly used earlier builds of the programs."], "on r²SCAN+rVV10": ["Aligned by the mean electrostatic potential, HSE06's valence-band top lies 0.23 eV below r²SCAN+rVV10's, and its conduction-band bottom 0.15 eV above r²SCAN+rVV10's, whose gap is 1.45 eV with the supercell's settings. Unless it is said below, a deep level stays put while those edges move, so its depth changes by that edge's shift.", "With r²SCAN+rVV10, VASP also relaxed the states that are stable or nearly so in a larger supercell, of 120 atoms whose images lie 16.0 Å apart, and corrected them likewise. That changed their energies by −0.08 eV at 0, −0.06 eV at −1 and −0.06 eV at −2. In that cell they and the perfect crystal were last relaxed with four k-points in place of one, which by itself changed their energies by up to 0.02 eV, except that a state with a trapped or a widely spread carrier kept one, and takes that change from a state without it. The results include those changes, while the structures are the first cell's. Any other charge takes the change of the nearest one that was repeated. Counting from the valence-band top, the first cell alone gave (0/−2) at 0.51 eV.", "The level (0/−2) takes more than one electron at once (negative U), and there the charge −1 lies 0.50 eV higher by a hydrogen-like estimate.", "At a charge of −2, it has 4 S at 2.47 to 2.81 Å, where Sb had 3 S at 2.54 Å, and lies 0.5 Å off the site. At a charge of 0, it has 5 S at 2.45 to 2.86 Å, where Sb had 3 S at 2.54 Å, and lies 0.4 Å off the site, and 2 S atoms have moved 0.7 to 0.8 Å off their sites, and two S have formed a bond of 2.08 Å.", "With the Fermi level less than 0.88 eV below the conduction-band bottom its energy is below zero, so it would form until it had pushed the Fermi level back.", "The chemical potentials rest on energies at 0 K in r²SCAN+rVV10, by our DFT code, of the elements, the host and any competing phases, each relaxed within its symmetry and searched for lower magnetic states in small cells. Those phases were picked from lists of known and predicted crystals by earlier calculations and learned potentials' estimates, so one may have been missed. Unmeasured cells that seem to be only the host with a little of the guest weren't counted."], "on HSE06": ["Our DFT code then relaxed the perfect cell and three of the defect's structures in HSE06, on the same lattice but without dispersion forces. The perfect cell's atoms moved by up to 0.03 Å, which gained 0.14 eV, and the defect's structures were given the same moves beforehand. The valence-band top and the gap of 1.84 eV are HSE06's by our DFT code for the crystal's own cell, whose atoms were relaxed likewise, but on a k-mesh and with its symmetry kept. That widened the gap by 0.01 eV.", "At each structure's end our DFT code searched for a lower electronic state, with the net spin free. The atoms were held in that search, so it can miss a state that is lower only once they have moved. For the states that count it found none more than 0.03 eV lower.", "With r²SCAN+rVV10, VASP also relaxed the states that are stable or nearly so in a larger supercell, of 120 atoms whose images lie 16.0 Å apart, and corrected them likewise. That changed their energies by −0.08 eV at 0, −0.06 eV at −1 and −0.06 eV at −2. In that cell they and the perfect crystal were last relaxed with four k-points in place of one, which by itself changed their energies by up to 0.02 eV, except that a state with a trapped or a widely spread carrier kept one, and takes that change from a state without it. HSE06 wasn't run in that cell, and its energies at those charges are given the same changes. Any other charge takes the change of the nearest one that was repeated.", "As the Fermi level rises through the gap, the defect's charge goes from 0 to −2. (0/−2) lies 0.56 eV above the valence-band top and 1.27 eV below the conduction-band bottom. It takes more than one electron at once (negative U), and there the charge −1 lies 0.52 eV higher. No positive state was found to be stable in the gap.", "Counting from the valence-band top, the study from r²SCAN+rVV10's energies, in HSE06's gap of 1.83 eV on r²SCAN's structure, has (0/−2) at 0.52 eV.", "At a charge of −2, it has 4 S at 2.45 to 2.84 Å, where Sb had 3 S at 2.50 to 2.53 Å, and lies 0.6 Å off the site. At a charge of 0, it has 5 S at 2.45 to 2.88 Å, where Sb had 3 S at 2.50 to 2.53 Å, and lies 0.4 Å off the site, and 2 S atoms have moved 0.7 to 0.9 Å off their sites, and two S have formed a bond of 2.08 Å.", "The defect's own relaxation in HSE06 gained 0.03 eV at 0, 0.01 eV at −1 and 0.01 eV at −2."], "on DD-RSH-CAM": ["Our DFT code then relaxed the perfect cell and three of the defect's structures in DD-RSH-CAM, on the same lattice but without dispersion forces. The perfect cell's atoms moved by up to 0.03 Å, which gained 0.10 eV, and the defect's structures were given the same moves beforehand. The valence-band top and the gap of 1.81 eV are DD-RSH-CAM's by our DFT code for the crystal's own cell, whose atoms were relaxed likewise, but on a k-mesh and with its symmetry kept. That widened the gap by 0.01 eV. DD-RSH-CAM's share of exact exchange falls from 100% at short range to 9% at long range, which is the inverse of the crystal's electronic permittivity, and is half way between at 0.4 Å.", "At each structure's end our DFT code searched for a lower electronic state, with the net spin free. The atoms were held in that search, so it can miss a state that is lower only once they have moved. For the states that count it found none more than 0.03 eV lower.", "With r²SCAN+rVV10, VASP also relaxed the states that are stable or nearly so in a larger supercell, of 120 atoms whose images lie 16.0 Å apart, and corrected them likewise. That changed their energies by −0.08 eV at 0, −0.06 eV at −1 and −0.06 eV at −2. In that cell they and the perfect crystal were last relaxed with four k-points in place of one, which by itself changed their energies by up to 0.02 eV, except that a state with a trapped or a widely spread carrier kept one, and takes that change from a state without it. DD-RSH-CAM wasn't run in that cell, and its energies at those charges are given the same changes. Any other charge takes the change of the nearest one that was repeated.", "As the Fermi level rises through the gap, the defect's charge goes from 0 to −2. (0/−2) lies 0.55 eV above the valence-band top and 1.26 eV below the conduction-band bottom. It takes more than one electron at once (negative U), and there the charge −1 lies 0.47 eV higher. No positive state was found to be stable in the gap.", "Counting from the valence-band top, the study from r²SCAN+rVV10's energies, in HSE06's gap of 1.8 eV, has (0/−2) at 0.52 eV. That puts (0/−2) 1.31 eV below HSE06's conduction-band bottom.", "At a charge of −2, it has 4 S at 2.45 to 2.83 Å, where Sb had 3 S at 2.50 to 2.53 Å, and lies 0.6 Å off the site. At a charge of 0, it has 5 S at 2.45 to 2.88 Å, where Sb had 3 S at 2.50 to 2.53 Å, and lies 0.4 Å off the site, and 2 S atoms have moved 0.7 to 0.9 Å off their sites, and two S have formed a bond of 2.08 Å.", "The defect's own relaxation in DD-RSH-CAM gained 0.03 eV at 0, 0.01 eV at −1 and 0.01 eV at −2.", "The following capture's numbers are only for information, and aren't settled, since one of its two states isn't counted as stable. At a charge of −1 the defect can capture a hole from the valence-band top, which frees 1.03 eV. Its luminescence isn't settled, since with the atoms held the charge of 0 didn't stay on the defect, so these numbers are only for information. The atoms then move, by 10.5 amu^½ Å in mass-weighted distance, and give 1.12 eV to phonons, which is more than that, so it gives off no light. Of that relaxation, 0.08 eV is the correction for the cell's size, mostly for the ions' polarisation beyond it. The motion and its forces are only those within the cell. By the forces that set off that motion, the phonons' mean energy is 4 meV, and so the Huang–Rhys factor is 306. The two states' parabolas cross 0.00 eV up, which is the classical barrier to capture without light. Any error in DD-RSH-CAM's gap passes into these energies. This capture is at the level (0/−1), 1.03 eV above the valence-band top and 0.79 eV below the conduction-band bottom. That isn't among the levels above, since the state at a charge of −1 misses being stable by 0.47 eV where it comes nearest. In that state, with one unpaired electron, it has 4 S at 2.46 to 2.74 Å, where Sb had 3 S at 2.50 to 2.53 Å, and lies 0.5 Å off the site."]}, "run_times": ["HSE06 single point, with a search for lower states, in our DFT code (60 atoms): 343 s on 8 vCPUs (Intel Xeon).", "HSE06 relaxation, with a search for lower states, in our DFT code, 4 runs (60 atoms): 264 to 648 s each on 8 vCPUs (AMD EPYC, Intel Xeon).", "HSE06 band edges of the host in our DFT code, 2 runs (20 atoms): 21 to 49 s each on 16 vCPUs (AMD EPYC, Intel Xeon).", "HSE06 relaxation of the host's own cell in our DFT code (20 atoms): 162 s on 8 vCPUs (Intel Xeon).", "DD-RSH-CAM single point, with a search for lower states, in our DFT code, 2 runs (60 atoms): 290 to 376 s each on 8 vCPUs (AMD EPYC, Intel Xeon).", "DD-RSH-CAM relaxation, with a search for lower states, in our DFT code, 4 runs (60 atoms): 333 to 1,326 s each on 8 vCPUs (Intel Xeon).", "DD-RSH-CAM band edges of the host in our DFT code, 2 runs (20 atoms): 25 to 55 s each on 16 vCPUs (AMD EPYC, Intel Xeon).", "DD-RSH-CAM relaxation of the host's own cell in our DFT code (20 atoms): 129 s on 8 vCPUs (AMD EPYC).", "HSE06 single point of a reference in our DFT code, 2 runs (1 to 2 atoms): 7 to 18 s each on 8 vCPUs (AMD EPYC).", "r²SCAN+rVV10 single point, with a search for lower states, in our DFT code, 3 runs (60 atoms): 34 to 51 s each on 8 vCPUs (AMD EPYC, Intel Xeon).", "r²SCAN+rVV10 single point of a reference in our DFT code, 2 runs (1 to 2 atoms): 6 to 7 s each on 8 vCPUs (Intel Xeon)."]}